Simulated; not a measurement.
{"formula": "NiCoP4O12", "space_group": "C2/c", "property": "band gap and magnetic moments under pressure", "method": {"name": "r²SCAN+U (U = 2.4 eV on Ni and 2.3 eV on Co), from cells of slightly less and more volume with the shape and atoms relaxed, at 0 K", "program": "dft", "known_error": "In our tests of r²SCAN on nine mostly stiff crystals without moments, the gap's dE/d ln V was on average 1.0 eV from the measured one and its dE/dP 7 meV per GPa, though a soft crystal's error per GPa can be many times that, and those tests say nothing of a magnet's slopes."}, "notes": ["The remaining notes are on the crystal's structure and ground state.", "In our tests on oxides, the gap in r²SCAN with a U missed measured ones by 0.5 eV on average, and was about as often too wide as too narrow.", "r²SCAN+U can choose the wrong magnetic order, or give one to a crystal that really has none."], "caution": "Some of these results are doubtful; see the notes after them.", "structure": {"cell": {"a": 11.72, "b": 8.29, "c": 9.875, "beta": 118.26}, "sites": [["Ni", "4c", 0.25, 0.25, 0], ["Co", "4e", 0, 0.5549, 0.25], ["P", "8f", 0.0092, 0.2365, 0.4761], ["P", "8f", 0.1962, 0.0074, 0.697], ["O", "8f", 0.0346, 0.3802, 0.4079], ["O", "8f", 0.0503, 0.2547, 0.9181], ["O", "8f", 0.0766, 0.1105, 0.1561], ["O", "8f", 0.1424, 0.1409, 0.5646], ["O", "8f", 0.2025, 0.4162, 0.8249], ["O", "8f", 0.2343, 0.0773, 0.8491]], "relaxed_in": "r²SCAN+U (U = 2.4 eV on Ni and 2.3 eV on Co)", "starting_structure": "a calculated one from the Alexandria database"}, "values": {"gap_slope_with_pressure_meV_per_GPa": -7.2, "gap_slope_with_log_volume_eV": 0.5, "least_direct_gap_slope_with_log_volume_eV": 0.42, "log_moment_slope_with_log_volume": -0.01, "hydrostatic_bulk_modulus_GPa": 70.0}, "ground_state": {"method": "r²SCAN+U", "program": "dft", "energy_above_hull_meV_per_atom": 0, "band_gap_eV": 3.92, "magnetic_order": "antiferromagnetic"}, "notes_on_the_results": {"notes": ["With 2% less and more volume (steps of 0.02 in ln V), and the shape and atoms relaxed, in the same magnetic order, the pressure changes by +1.45 and −1.35 GPa, which is a bulk modulus of 70.0 GPa. Each 1% of volume changes a by 0.53%, b by 0.19% and c by 0.34%, and the angles too.", "The r²SCAN+U gap changes by −12 meV when squeezed and by +8 meV when stretched, so dE/d ln V is 0.50 eV and dE/dP is −7.2 meV per GPa.", "The least direct gap changes by −10 meV when squeezed and by +7 meV when stretched, so its dE/d ln V is 0.42 eV and its dE/dP is −6.0 meV per GPa.", "The integral of the spin density's size, which is 0.28 μB per atom, changes by +0.02% when squeezed and by −0.02% when stretched, so d ln m/d ln V is −0.01.", "A slope of under 1 eV in the volume is within the method's error, so even its sign is unsure."]}, "run_times": {"this_property": ["r²SCAN+U relaxation in a fixed cell, 7 runs (72 atoms, 60 k-points, spin-polarised): from 2.9 min (5 steps) to 5.6 min (7 steps) on 16 vCPUs (AMD EPYC), summing to 31 min.", "r²SCAN+U single point with band energies, 3 runs (72 atoms, 60 k-points, bands at 24 k-points, spin-polarised): 1.8 to 2.3 min each on 16 vCPUs (AMD EPYC), summing to 6.2 min.", "Together these used 9.9 vCPU-hours."]}}